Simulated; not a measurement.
{"series": "Core levels after adsorption of the compounds M(OEt)3 on α-cristobalite SiO₂(101) with 4.9 single silanols per nm²", "what_changes": "the central atom M", "about": "These values are gathered from the members' own records, and the series may have further members that aren't given here. A pair of members is compared in the methods that have both. The methods disagree on it if two put it in opposite orders, each by more than any stated margin, and it's otherwise too close to tell if one is within that margin. Signs are counted likewise. A percentage is null where the mean size is within the margin. Agreement between methods doesn't show that they're right.", "quantities": [{"quantity": "shift of the named atom's line from the free molecule's, in eV", "methods_and_checks": ["Plane-wave PAW DFT in VASP 6.6.1, as the difference of total energies with and without a core hole, corrected on a surface for the hole's periodic images. Each functional takes the same structure, which r²SCAN+rVV10 in our DFT code relaxed, mostly from a learned potential's proposal. Each element's binding energies are tied to one measured line, so the functionals' agreement on their size shows little, and it's their changes between members that test them. The runs have a frozen core, and on our test molecules r²SCAN's 2p shifts of Al, Si, P and S were on average 6 to 7% larger than all-electron PySCF's, by up to 0.6 eV, and some metals' were off by as large a share or more. A small shift whose initial- and final-state parts nearly cancel can be off by a larger one. A member with unlike atoms of an element gives the sort that its note names. Unless the quantity names an element, that atom can be of another element from one member to the next, as the one that binds comes first. Outside metals each face has its own zero, its vacuum level, so a change of binding energy between faces includes that of their potentials, and spectra wouldn't show it as it stands. Members can differ in their site and coverage, and their own records have the known errors."], "members": [{"member": "B(OEt)3", "note": "1s of B in B(OEt)3 (which has no bond to the surface), bonded to 3 O; counted from free B(OEt)3's B bonded to 3 O; its sort is unchecked against measurements", "r²SCAN": 0.96, "HSE06": 0.97, "PBEsol": 0.93}, {"member": "Al(OEt)3", "note": "2p3/2 of Al in Al(OEt)3, bonded to 3 O, and to O of the surface; counted from free Al(OEt)3's Al bonded to 3 O; its sort is unchecked against measurements", "r²SCAN": -0.4, "HSE06": -0.45, "PBEsol": -0.43}, {"member": "Sb(OEt)3", "note": "3d5/2 of Sb in Sb(OEt)3 (which has no bond to the surface), bonded to 3 O; counted from free Sb(OEt)3's Sb bonded to 3 O; its own record has a doubt; its sort is unchecked against measurements. Its energy was slow to settle, probably as electrons drifted into a level that the hole pulls down, so every functional's value may include some or all of that transfer.", "HSE06": 0.04}]}, {"quantity": "O 1s binding energy from the clean face's vacuum level, in eV", "methods_and_checks": ["Plane-wave PAW DFT in VASP 6.6.1, as the difference of total energies with and without a core hole, corrected on a surface for the hole's periodic images. Each functional takes the same structure, which r²SCAN+rVV10 in our DFT code relaxed, mostly from a learned potential's proposal. Each element's binding energies are tied to one measured line, so the functionals' agreement on their size shows little, and it's their changes between members that test them. The runs have a frozen core, and on our test molecules r²SCAN's 2p shifts of Al, Si, P and S were on average 6 to 7% larger than all-electron PySCF's, by up to 0.6 eV, and some metals' were off by as large a share or more. A small shift whose initial- and final-state parts nearly cancel can be off by a larger one. A member with unlike atoms of an element gives the sort that its note names. Unless the quantity names an element, that atom can be of another element from one member to the next, as the one that binds comes first. Outside metals each face has its own zero, its vacuum level, so a change of binding energy between faces includes that of their potentials, and spectra wouldn't show it as it stands. Members can differ in their site and coverage, and their own records have the known errors."], "members": [{"member": "B(OEt)3", "note": "1s of O in B(OEt)3 (which has no bond to the surface), bonded to B and C; its sort is unchecked against measurements", "r²SCAN": 538.8, "HSE06": 538.8, "PBEsol": 538.9}, {"member": "Al(OEt)3", "note": "1s of O in Al(OEt)3, bonded to C and Al; the mean of 1 at 536.58 and 2 at 536.78 in r²SCAN; its sort is unchecked against measurements", "r²SCAN": 536.72, "HSE06": 536.67, "PBEsol": 536.82}, {"member": "Sb(OEt)3", "note": "1s of O in Sb(OEt)3 (which has no bond to the surface), bonded to C and Sb; its own record has a doubt; its sort is unchecked against measurements. Its energy was slow to settle, probably as electrons drifted into a level that the hole pulls down, so every functional's value may include some or all of that transfer.", "HSE06": 537.06, "PBEsol": 537.25}]}, {"quantity": "C 1s binding energy from the clean face's vacuum level, in eV", "methods_and_checks": ["Plane-wave PAW DFT in VASP 6.6.1, as the difference of total energies with and without a core hole, corrected on a surface for the hole's periodic images. Each functional takes the same structure, which r²SCAN+rVV10 in our DFT code relaxed, mostly from a learned potential's proposal. Each element's binding energies are tied to one measured line, so the functionals' agreement on their size shows little, and it's their changes between members that test them. The runs have a frozen core, and on our test molecules r²SCAN's 2p shifts of Al, Si, P and S were on average 6 to 7% larger than all-electron PySCF's, by up to 0.6 eV, and some metals' were off by as large a share or more. A small shift whose initial- and final-state parts nearly cancel can be off by a larger one. A member with unlike atoms of an element gives the sort that its note names. Unless the quantity names an element, that atom can be of another element from one member to the next, as the one that binds comes first. Outside metals each face has its own zero, its vacuum level, so a change of binding energy between faces includes that of their potentials, and spectra wouldn't show it as it stands. Members can differ in their site and coverage, and their own records have the known errors."], "members": [{"member": "B(OEt)3", "note": "1s of C in B(OEt)3 (which has no bond to the surface), bonded to 2 H, O and C; its sort is unchecked against measurements", "r²SCAN": 292.45, "HSE06": 292.51, "PBEsol": 292.4}, {"member": "Al(OEt)3", "note": "1s of C in Al(OEt)3, bonded to 2 H, O and C; its sort is unchecked against measurements", "r²SCAN": 291.7, "HSE06": 291.72, "PBEsol": 291.67}, {"member": "Sb(OEt)3", "note": "1s of C in Sb(OEt)3 (which has no bond to the surface), bonded to 2 H, O and C; its own record has a doubt; its sort is unchecked against measurements. Its energy was slow to settle, probably as electrons drifted into a level that the hole pulls down, so every functional's value may include some or all of that transfer.", "PBEsol": 291.96}]}]}